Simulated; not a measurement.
{"formula": "KCrGeSe3", "space_group": "P2_1/m", "property": "relaxed structure and formation energy", "method": {"name": "r²SCAN+rVV10", "program": "dft"}, "notes": ["A learned potential took the relaxation's first steps, and DFT finished it. No distortion of lower symmetry was looked for, except any that an order of spins or orbitals brings, so the crystal may be unstable against one.", "The hull is built from a list of measured and predicted phases of these elements, in the same method. Most of those were relaxed by a learned potential and then loosely by DFT, which in a few left the potential's cell as it was.", "In our tests the cohesive energies of 22 transition metals missed by 0.4 eV per atom on average, and a compound carries its elements' errors in proportion.", "A label such as Se1 counts that element's sites, in the structure's order.", "Our list of phases has no other structure of this formula, so none was compared.", "Without a U, the gap in r²SCAN+rVV10 of a compound with moments on an open d shell can be several times too narrow.", "r²SCAN+rVV10 can choose the wrong magnetic order, or give one to a crystal that really has none."], "caution": "Some of these results are doubtful; see the notes after them.", "structure": {"cell": {"a": 8.277, "b": 3.777, "c": 10.232, "beta": 110.53}, "sites": [["K", "2e", 0.2185, 0.25, 0.2608], ["Cr", "2e", 0.6294, 0.25, 0.1543], ["Ge", "2e", 0.1291, 0.25, 0.5541], ["Se", "2e", 0.1411, 0.25, 0.7951], ["Se", "2e", 0.5905, 0.25, 0.9008], ["Se", "2e", 0.6509, 0.25, 0.4155]], "relaxed_in": "r²SCAN+rVV10", "before_relaxation": {"source": "a calculated one from the Open Quantum Materials Database", "space_group": "P2_1/m", "cell": {"a": 8.349, "b": 3.818, "c": 10.507, "beta": 110.7}, "sites": [["K", "2e", 0.2235, 0.25, 0.2637], ["Cr", "2e", 0.6309, 0.25, 0.152], ["Ge", "2e", 0.1303, 0.25, 0.5586], ["Se", "2e", 0.1396, 0.25, 0.7958], ["Se", "2e", 0.5866, 0.25, 0.9037], ["Se", "2e", 0.649, 0.25, 0.406]]}}, "values": {"formation_energy_eV_per_atom": -0.851, "energy_above_hull_meV_per_atom": 16, "cohesive_energy_eV_per_atom": 3.66, "band_gap_eV": 0.7, "gap_is_direct": false, "least_direct_gap_eV": 0.96, "density_g_per_cm3": 4.44, "volume_Å3_per_atom": 24.97, "magnetic_order": "ferromagnetic", "kind_of_order_is_decided_in_this_method": false, "net_moment_μB_per_formula_unit": 3.0, "dimensions_of_bonding": 3, "is_polar": false, "nearest_neighbours_Å": {"Ge–Se": 2.43, "Cr–Se": 2.5, "K–Se": 3.26}, "neighbours": {"K": "7 Se at 3.26 to 3.63 Å and 1 Ge at 3.33 Å", "Cr": "6 Se at 2.50 to 2.62 Å [CrSe₆ octahedron, angles 85 to 96°]", "Ge": "3 Se (1 at 2.43 and 2 at 2.57 Å) and 2 Ge at 2.78 Å [GeSe₃, with angles of 95 and 96°]", "Se1": "1 Ge at 2.43 Å, 2 Cr at 2.60 Å and 2 K at 3.40 Å", "Se2": "3 Cr (1 at 2.50 and 2 at 2.55 Å) and 2 K at 3.26 Å", "Se3": "2 Ge at 2.57 Å, 1 Cr at 2.62 Å and 3 K (1 at 3.37 and 2 at 3.63 Å)"}, "shortest_distances_of_other_pairs_Å": {"Cr–Ge": 3.5, "Cr–Cr": 3.66, "K–K": 3.78, "K–Cr": 3.92}, "lowest_mixture_of_other_formulas": [{"formula": "KCr5Se8", "space_group": "C2/m", "share_of_atoms": 0.467, "formation_energy_eV_per_atom": -0.95, "structure_is_from": "the Materials Project"}, {"formula": "K4Ge3Se8", "space_group": "Ccce", "share_of_atoms": 0.333, "formation_energy_eV_per_atom": -0.884, "structure_is_by_analogy": true}, {"formula": "K4Ge2Se5", "space_group": "P-1", "share_of_atoms": 0.122, "formation_energy_eV_per_atom": -1.055, "structure_is_by_analogy": true}, {"formula": "Ge", "share_of_atoms": 0.078}], "energy_above_that_mixture_meV_per_atom": 16}, "notes_on_the_results": {"notes": ["Through its 6 Se, Cr shares edges with 4 Cr and 2 Ge. Through its 3 Se, Ge shares edges with 2 Cr, and corners with 2 Ge (Ge–Se–Ge 95°). That count leaves out K.", "The formation energy is relative to bcc K, antiferromagnetic bcc Cr, diamond Ge and trigonal Se.", "The magnetic order is undecided, since the lowest states are too close to rank with confidence.", "The gap depends on the order: in r²SCAN+rVV10 and on the same k-points, another state, with opposed spins and no net moment, has a gap that is 0.07 eV wider.", "The band gap is indirect, from a point near k = (0.48, 0.09, −0.47) to the zone-boundary point k = (0, 0, 0.5). Both edges of the gap belong to the majority spin. The least direct gap within one spin lies at a point near k = (0, 0.04, 0.5). Here k is in the reciprocal axes of the conventional cell."], "on_the_method": {"known_error": "On compounds with a large volume per atom in our tests, it missed measured formation enthalpies by 0.06 eV per atom and volumes by 1.7% on average. Its competing phases and elements may have used any of our builds. Put on one zero, their energies agreed within 0.13 meV per atom in nine of ten, but about one magnetic run in fifty ended in another state."}}, "run_times": {"relaxation_and_ground_state": ["The learned potential PET-OMat, first guess at the structure, which DFT may not use (12 atoms): 10 s on 4 vCPUs (AMD EPYC).", "r²SCAN+rVV10 single point, 2 runs (12 atoms): 14 s (60 k-points, light settings) and 25 s (36 k-points, spin-polarised) on 4 vCPUs (Intel Xeon).", "r²SCAN+rVV10 single point, 18 runs (spin-polarised): from 7 s (12 atoms, 60 k-points, light settings) to 47 s (48 atoms, 24 k-points, light settings) on 16 vCPUs (Intel Xeon), summing to 5.5 min.", "r²SCAN+rVV10 relaxation (12 atoms, 60 k-points, spin-polarised, 7 steps): 18 s on 16 vCPUs (Intel Xeon).", "r²SCAN+rVV10 single point with band energies, 4 runs (12 atoms, 144 k-points, spin-polarised): from 26 s (bands at 8 k-points) to 40 s (bands at 64 k-points) on 16 vCPUs (Intel Xeon), summing to 2.1 min.", "Together these used 2.2 vCPU-hours."]}}